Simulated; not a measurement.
{"formula": "Tl2PdI2Cl2", "space_group": "Pmm2", "property": "band gap", "method": {"name": "HSE06, without phonons or spin–orbit coupling, but for the values that name the coupling", "program": "dft", "known_error": "We have no test on such crystals, and in our tests on nine compounds of Pd, Pt or Ir without moments, none an oxide, fluoride or chloride, HSE06 missed the measured gap by 0.3 eV on average, either way."}, "notes": ["HSE06's band edges were sought on its k-mesh, at points where the ground state's bands lie at or near their edges, and where its own levels pointed to a narrower gap. So a place that symmetry doesn't fix is usually taken from those bands, and is only rough.", "The change that spin–orbit coupling makes to the gap is from HSE06 made self-consistent with it.", "In our tests on five halides of Tl or Pb, HSE06's gap with the coupling was 0.4 to 1.0 eV narrower than the measured one.", "Coordinates of k are in the reciprocal axes of the conventional cell."], "structure": {"cell": {"a": 4.273, "b": 7.538, "c": 7.471}, "sites": [["Tl", "1a", 0, 0, 0], ["Tl", "1b", 0, 0.5, 0.4179], ["Pd", "1c", 0.5, 0, 0.4571], ["I", "2h", 0.5, 0.2429, 0.7015], ["Cl", "2h", 0.5, 0.2225, 0.2338]], "relaxed_in": "r²SCAN+rVV10", "starting_structure": "a calculated one from the Open Quantum Materials Database"}, "values": {"band_gap_eV": 1.54, "gap_type": "indirect", "valence_top_at": "Γ", "conduction_bottom_at": "zone-boundary point k = (0, 0.5, 0.5)", "least_direct_gap_eV": 1.89, "least_direct_gap_at": "near k = (0.11, 0.5, 0.5)", "band_gap_with_spin_orbit_eV": 1.42, "least_direct_gap_with_spin_orbit_eV": 1.66}, "ground_state": {"method": "r²SCAN+rVV10", "program": "dft", "energy_above_hull_meV_per_atom": 60, "band_gap_eV": 0.8, "band_gap_with_spin_orbit_eV": 0.68, "magnetic_order": "none"}, "run_times": {"this_property": ["HSE06 single point with band energies, 2 runs (7 atoms): 18 s (16 k-points, bands at 2 k-points) and 46 s (72 k-points, bands at 6 k-points) on 16 vCPUs (Intel Xeon).", "HSE06+SOC single point with band energies (7 atoms, 16 k-points, bands at 2 k-points): 2.1 min on 16 vCPUs (Intel Xeon).", "Together these used 51 vCPU-minutes."]}}